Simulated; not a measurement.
{"formula": "Cs3SbS4·H2O", "space_group": "P2_1/c", "property": "effective masses", "method": {"name": "r²SCAN+rVV10 without spin–orbit coupling or phonons, as the bare bands' conductivity masses, averaged over each edge's carriers at 300 K", "program": "The DFT code and BoltzTraP2 26.3.1", "known_error": "We have no test on bands as narrow as its holes', whose masses depend strongly on the functional, and whose real carriers often hop as small polarons, while in our tests the electrons' masses of 12 semiconductors were 8% off HSE06's."}, "notes": ["A carrier's mass is the harmonic mean over directions.", "The distance to the next band is the least at one k-point, among the states within 0.1 eV of the edge.", "A density-of-states mass gives the effective density of states at 300 K, and can lie under the conductivity mass where a band isn't parabolic.", "Coordinates of k are in the reciprocal axes of the conventional cell.", "The remaining notes are on the crystal's structure and ground state.", "The gap in r²SCAN+rVV10 is typically 20 to 30% too narrow, by our tests."], "caution": "Some of these results are doubtful; see the notes after them.", "values": {"electron_mass_mₑ": 1.1, "electron_masses_by_direction_mₑ": {"at 3° from the normal to the ab plane": 0.81, "at 3° from a": 1.3, "along b": 1.3}, "electron_density_of_states_mass_mₑ": 0.93, "effective_density_of_conduction_states_at_300_K_per_cm3": 2.2e+19, "conduction_bottom_at": "Γ", "distance_to_the_next_conduction_band_eV": 0.21, "hole_mass_mₑ": 16, "hole_masses_by_direction_mₑ": {"at 4° from a": 12, "along b": 14, "at 4° from the normal to the ab plane": 32}, "hole_density_of_states_mass_mₑ": 14, "effective_density_of_valence_states_at_300_K_per_cm3": 1.3e+21, "valence_top_at": "zone-boundary point k = (0.5, 0, 0)", "distance_to_the_next_valence_band_eV": 0.0}, "structure": {"cell": {"a": 9.788, "b": 9.858, "c": 15.957, "beta": 126.96}, "sites": [["Cs", "4e", 0.0763, 0.0845, 0.4259], ["Cs", "4e", 0.2161, 0.5726, 0.4586], ["Cs", "4e", 0.3987, 0.6344, 0.7952], ["Sb", "4e", 0.2503, 0.2095, 0.7767], ["O", "4e", 0.2701, 0.6533, 0.0963], ["H", "4e", 0.3128, 0.5993, 0.1596], ["H", "4e", 0.366, 0.6564, 0.0916], ["S", "4e", 0.0139, 0.6744, 0.7555], ["S", "4e", 0.2159, 0.1785, 0.1363], ["S", "4e", 0.3776, -0.0031, 0.8023], ["S", "4e", 0.4329, 0.1672, 0.4324]], "relaxed_in": "r²SCAN+rVV10", "starting_structure": "a calculated one from the Materials Project"}, "ground_state": {"method": "r²SCAN+rVV10", "program": "dft", "energy_above_hull_meV_per_atom": 0, "magnetic_order": "none"}, "notes_on_the_results": {"notes": ["HSE06 puts the valence top at zone-boundary point k = (0, 0.5, 0), so the holes' masses may differ from these."]}, "run_times": {"this_property": ["r²SCAN+rVV10 single point with band energies, 7 runs (44 atoms, 8 k-points): from 11 s (bands at 1 k-point) to 2.2 min (bands at 320 k-points) on 16 vCPUs (AMD EPYC), summing to 8.5 min.", "BoltzTraP2, band interpolation and Boltzmann transport (44 atoms, 21 bands, 314 irreducible k-points): 11 s on 4 vCPUs (AMD EPYC).", "Together these used 2.3 vCPU-hours."]}}